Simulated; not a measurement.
{"formula": "Si3C", "space_group": "P-4m2", "property": "plasma frequency and Fermi velocity", "method": {"name": "r²SCAN", "program": "The DFT code and BoltzTraP2 26.3.1", "known_error": "In our tests on 28 metals, its plasma frequencies missed the measured ones by 13% in the median and were mostly too high, most of all in the magnets Fe and FeSn, at 1.7 and 2.6 times the measured."}, "notes": ["BoltzTraP2 interpolated the bands from 1995 irreducible k-points. The sums over the Fermi surface are at 300 K, without spin–orbit coupling. The plasma frequency is Drude's, unscreened. All electrons are taken to have one mean free path λ, which isn't calculated. Correlations that make electrons heavier are left out."], "caution": "Some of these results are doubtful; see the notes after them.", "structure": {"cell": {"a": 3.429, "c": 5}, "sites": [["Si", "1a", 0, 0, 0], ["Si", "2g", 0, 0.5, 0.297], ["C", "1c", 0.5, 0.5, 0.5]], "relaxed_in": "r²SCAN", "starting_structure": "an ordered model of a disordered alloy, made by putting other elements into a structure from the Materials Project or the Crystallography Open Database and relaxing it with the learned potential PET-OMat"}, "values": {"plasma_frequency_eV": 1.41, "rms_fermi_velocity_1e5_m_per_s": 3.92, "resistivity_times_mean_free_path_1e-16_ohm_m2": 105, "lowest_plasma_frequency_eV": 1.07, "highest_plasma_frequency_eV": 1.55, "resistivity_times_mean_free_path_along_best_axis_1e-16_ohm_m2": 91.0, "resistivity_times_mean_free_path_along_worst_axis_1e-16_ohm_m2": 150}, "ground_state": {"method": "r²SCAN", "program": "dft", "energy_above_hull_meV_per_atom": 412, "magnetic_order": "none"}, "notes_on_the_results": {"notes": ["The plasma frequency is 1.55 eV in the ab plane and 1.07 along c, with a root mean square of 1.41.", "The resistivity times λ is 91.0 × 10⁻¹⁶ Ω m² in the ab plane and 150 along c, with a harmonic mean of 105.", "In this method it has few carriers, whose number rests on a slight overlap of the bands, so these figures are only rough."]}, "run_times": {"this_property": ["r²SCAN single point with band energies, 6 runs (4 atoms, 720 k-points): from 5 s (bands at 126 k-points) to 14 s (bands at 770 k-points) on 4 vCPUs (AMD EPYC), summing to 55 s.", "r²SCAN single point with band energies (4 atoms, 720 k-points, bands at 1,995 k-points): 9 s on 16 vCPUs (AMD EPYC).", "BoltzTraP2, band interpolation and Boltzmann transport, 4 runs (4 atoms, 3 bands): from 6 s (126 irreducible k-points) to 29 s (1,995 irreducible k-points) on 4 vCPUs (AMD EPYC), summing to 52 s.", "Together these used 9.5 vCPU-minutes."]}}